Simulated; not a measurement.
{"formula": "Rb2AgBr2Cl2", "space_group": "Pmm2", "property": "effective masses", "method": {"name": "r²SCAN+rVV10 without spin–orbit coupling or phonons, as the bare bands' conductivity masses, averaged over each edge's carriers at 300 K", "program": "The DFT code and BoltzTraP2 26.3.1"}, "notes": ["A carrier's mass is the harmonic mean over directions.", "The distance to the next band is the least at one k-point, among the states within 0.1 eV of the edge.", "The moments are held in their order, which a real crystal may have lost at 300 K. Another order, even of nearly the same energy, can halve or double a heavy mass.", "Values are capped at 50 mₑ. A heavier mass is only rough, and the interpolation's noise can make it far too light.", "The remaining notes are on the crystal's structure and ground state.", "Without a U, the gap in r²SCAN+rVV10 of a compound with moments on an open d shell can be several times too narrow.", "r²SCAN+rVV10 can choose the wrong magnetic order, or give one to a crystal that really has none."], "caution": "Some of these results are doubtful; see the notes after them.", "values": {"electron_mass_mₑ": 5.5, "electron_masses_by_direction_mₑ": {"along b": 3.0, "along c": 5.0, "along a": "over 50"}, "electron_density_of_states_mass_mₑ": 12, "effective_density_of_conduction_states_at_300_K_per_cm3": 1.1e+21, "distance_to_the_next_conduction_band_of_its_spin_eV": 2.88, "hole_mass_mₑ": 3.6, "hole_masses_by_direction_mₑ": {"along c": 2.4, "along b": 2.4, "along a": "over 50"}, "hole_density_of_states_mass_mₑ": 8.3, "effective_density_of_valence_states_at_300_K_per_cm3": 6e+20, "distance_to_the_next_valence_band_of_its_spin_eV": 0.8}, "structure": {"cell": {"a": 4.252, "b": 7.535, "c": 7.539}, "sites": [["Rb", "1a", 0, 0, 0], ["Rb", "1b", 0, 0.5, 0.4571], ["Ag", "1c", 0.5, 0, 0.4834], ["Br", "2h", 0.5, 0.2415, 0.7228], ["Cl", "2h", 0.5, 0.2301, 0.2513]], "relaxed_in": "r²SCAN+rVV10", "starting_structure": "a calculated one from the Open Quantum Materials Database"}, "ground_state": {"method": "r²SCAN+rVV10", "program": "dft", "energy_above_hull_meV_per_atom": 50, "magnetic_order": "antiferromagnetic"}, "notes_on_the_results": {"notes": ["Electrons: 2.95 mₑ along b, 4.99 along c and 470 along a, with a harmonic mean of 5.54. Their density-of-states mass, with all bands and valleys, is 12.5 mₑ. At the edge's own wavevector, the next band of its spin lies 3.86 eV higher. Among the states within 0.1 eV of the edge, that vertical distance falls to about 2.88 eV.", "Holes: 2.37 mₑ along c, 2.41 along b and 320 along a, with a harmonic mean of 3.58. Their density-of-states mass, with all bands and valleys, is 8.29 mₑ. At the edge's own wavevector, the next band of its spin lies 0.91 eV lower. Among the states within 0.1 eV of the edge, that vertical distance falls to about 0.80 eV.", "The gap of these bands, 0.56 eV, is well under HSE06's, 1.43, so their edges may be other states than the real ones, or have other shapes.", "The magnetic cell is twice as large as the crystal's primitive cell. That folds the bands, so the next band can be the same one, brought from another wavevector."], "on_the_method": {"known_error": "We have no test on magnets or on bands as narrow as its electrons' and holes', whose masses depend strongly on the functional, and whose real carriers often hop as small polarons."}}, "run_times": {"this_property": ["r²SCAN+rVV10 single point with band energies, 6 runs (14 atoms, 96 k-points, spin-polarised): from 12 s (bands at 1 k-point) to 1.8 min (bands at 320 k-points) on 16 vCPUs (Intel Xeon), summing to 6.2 min.", "BoltzTraP2, band interpolation and Boltzmann transport (14 atoms, 4 bands, 435 irreducible k-points): 3 s on 4 vCPUs (Intel Xeon).", "Together these used 1.7 vCPU-hours."]}}